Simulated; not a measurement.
{"formula": "MgZnPdO4", "space_group": "Imma", "property": "Bader charges", "method": {"name": "r²SCAN, with Bader's analysis of the density", "program": "our DFT code", "known_error": "In our tests on over 100 crystals, our DFT code's and VASP's mean charges of an element differed by 0.01 e in the median, and by about 0.3 e at most, in perchlorates, where our DFT code's match a calculation with all the electrons."}, "notes": ["Sites are numbered by element in the order of the structure's list, and are given only where an element's atoms differ by 0.05 e or more.", "A Bader charge is not an oxidation state: in a salt it's usually smaller, and in an alloy it also counts how the atoms share the space.", "Our own script averages the atoms' charges, and gives any maximum of the density on a bond between two like atoms of a non-metal or metalloid to those atoms.", "The remaining notes are on the crystal's structure and ground state.", "The gap of an oxide of Zn, Cd, In or tetravalent Sn in r²SCAN is often half the real one."], "values": {"mean_charges_e": {"Mg": 1.75, "Zn": 1.34, "Pd": 1.47, "O": -1.14}, "charges_of_unlike_sites_e": {"O1": -1.25, "O2": -1.03}, "mean_basin_volumes_Å3": {"Mg": 4.4, "Zn": 10.9, "Pd": 10.9, "O": 12.3}}, "structure": {"cell": {"a": 5.909, "b": 6.044, "c": 8.466}, "sites": [["Mg", "4c", 0.25, 0.25, 0.25], ["Zn", "4e", 0, 0.25, 0.6468], ["Pd", "4a", 0, 0, 0], ["O", "8h", 0, 0.0209, 0.2368], ["O", "8i", 0.2274, 0.25, 0.0026]], "relaxed_in": "r²SCAN", "starting_structure": "a calculated one from the Alexandria database"}, "ground_state": {"method": "r²SCAN", "program": "our DFT code", "energy_above_hull_meV_per_atom": 0, "magnetic_order": "none"}, "run_times": {"this_property": ["Our DFT code, r²SCAN single point with Bader charges (14 atoms, 288 k-points): 18 s on 4 vCPUs (AMD EPYC)."]}}